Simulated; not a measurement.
{"formula": "AcSc(PO4)2", "space_group": "P-3m1", "property": "electric field gradients and quadrupole couplings", "method": {"name": "r²SCAN", "program": "dft", "known_error": "In our tests on 74 crystals, 83 quadrupole couplings of various elements lay typically 10% from the measured ones, and within 25% four times in five, though small ones can be far off."}, "notes": ["The gradients are for atoms at rest. Vzz is the tensor's principal value of largest size. A coupling is the size of eQVzz/h, for the isotope's tabulated quadrupole moment Q (Stone, IAEA, INDC(NDS)-0833, 2021). A site's number counts its element's sites in the structure's order.", "We haven't compared a gradient at Ac with measurement, so the known error doesn't cover it.", "The values leave out spin–orbit coupling.", "The remaining notes are on the crystal's structure and ground state.", "The gap in r²SCAN is typically 20 to 30% too narrow, by our tests."], "structure": {"cell": {"a": 5.199, "c": 7.126}, "sites": [["Sc", "1a", 0, 0, 0], ["Ac", "1b", 0, 0, 0.5], ["P", "2d", "1/3", "2/3", 0.2633], ["O", "2d", "1/3", "2/3", 0.4781], ["O", "6i", 0.1722, 0.8278, 0.1932]], "relaxed_in": "r²SCAN", "starting_structure": "a calculated one from the Alexandria database"}, "values": {"sites": {"Sc": {"Vzz_1e21_V_per_m2": -2.67, "asymmetry": 0.0, "Vzz_axis": "along c", "isotope": "45Sc", "quadrupole_coupling_size_MHz": 14.2, "highest_NQR_line_MHz": 3.05}, "Ac": {"Vzz_1e21_V_per_m2": -37.2, "asymmetry": 0.0}, "P": {"Vzz_1e21_V_per_m2": -1.31, "asymmetry": 0.0}, "O1": {"Vzz_1e21_V_per_m2": 6.99, "asymmetry": 0.0, "isotope": "17O", "quadrupole_coupling_size_MHz": 4.33, "highest_NQR_line_MHz": 1.3}, "O2": {"Vzz_1e21_V_per_m2": 8.46, "asymmetry": 0.34, "isotope": "17O", "quadrupole_coupling_size_MHz": 5.24, "highest_NQR_line_MHz": 1.54}}}, "ground_state": {"method": "r²SCAN", "program": "dft", "energy_above_hull_meV_per_atom": 41, "magnetic_order": "none"}, "run_times": {"this_property": ["r²SCAN single point with electric field gradients (12 atoms, 288 k-points): 22 s on 4 vCPUs (Intel Xeon)."]}}